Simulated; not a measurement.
{"material": "ScAs on F-terminated diamond(111)", "family": "contacts to diamond", "design": {"semiconductor": "diamond", "face": "(111)", "contact": "ScAs", "termination": "F"}, "name": "ScAs on F-terminated diamond(111)", "semiconductor": "diamond", "semiconductor_face": "(111)", "contact": "ScAs", "contact_structure": "rock salt", "contact_space_group": "Fm-3m", "spin": "none, so any magnetic order is left out", "terminating_element": "F", "segregated_element": null, "method": "Periodic cells of alternating semiconductor and contact, each with two interfaces and its own orientation of the contact, which takes the strain. The learned potential PET-MAD chose each cell's endings and arrangement. Our DFT code then relaxed all but the semiconductor's middle in r²SCAN (PAW, 480 eV). A barrier joins r²SCAN's Fermi level to the bulk's HSE06 band edges through the electrostatic potential in that middle, with spin–orbit coupling in the valence edge. It and the interface energy are means of the cell's two interfaces. The interface energy is against the bulk semiconductor and the strained contact, whose strain energy is the learned potential's, at the chemical potentials given, which are in the middle of any range that is left free, and against the pure element for any added atoms. That with no reservoir has each cell at the potentials that favour it least, of those that the two crystals allow. A relaxation has settled once its forces are under 0.12 eV/Å and the next step promises under 0.03 eV, or once they are under 0.35 eV/Å and two steps have gained under 0.03 eV.", "check_against_measurements": {"summary": "This method failed its comparison with measurements on such contacts. Against published hole barriers of 38 contacts on bare or terminated diamond, it was 0.62 eV off (root mean square), and 0.31 eV too high on average. The difference between two contacts or terminations was 0.66 eV off, which ties with the 0.67 eV of predicting none. Compounds and interface energies are unchecked. That comparison came before terminated faces were made to keep their order, and a rerun of most of those cases was no better. The calculated gap is 5.30 eV, against a measured 5.47 (as quoted by Baumann and Nemanich, Journal of Applied Physics 83, 2072, 1998). So these values are this method's, and aren't known to be a real contact's.", "properties": {}}, "notes": ["the interface energy includes the added atoms' binding, against their own gas or crystal, so it can be negative", "arsenic's chemical potential is against its layers as r²SCAN relaxed them, which lie much further apart than in grey arsenic", "every interface is clean and at 0 K; the search lets the outer 3 to 4 Å of each crystal mix, which for a reactive metal can take up most or all of the contact, as that may be only 11 Å thick", "the search is short and can miss the lowest arrangement, and the barriers have no image lowering or band bending", "the k-mesh is shifted to leave out the zone's centre, so states at a band's very edge aren't sampled; a negative barrier means that the Fermi level lies in the band, and its size is rough", "VASP supplied the band edges' small steps from the k-mesh to the true extrema, and the spin–orbit shift", "each face has one terminating atom for each of its outer atoms, and the search favoured arrangements that keep that layer on it under the contact"], "caution": "Some of these results are doubtful; see the notes after them.", "electron_barrier_eV": 0.61, "hole_barrier_eV": 4.68, "hse06_band_gap_eV": 5.3, "interface_energy_J_per_m2": -4.59, "interface_energy_with_no_reservoir_J_per_m2": -4.19, "values_are": "means over the cells", "cells_without_a_result": 0, "barrier_standard_error_eV": 0.22, "barrier_standard_error_is": "from these cells' scatter", "chemical_potentials_against_the_elements_eV": {"C": 0.0, "Sc": -1.61, "As": -1.61}, "cells": [{"contact_face": "(111)", "contact_strains_percent": [-0.7, -0.7], "area_angstrom2": 38.4, "formula": "C126As12F14Sc13", "electron_barrier_eV": 0.4, "hole_barrier_eV": 4.9, "interface_energy_J_per_m2": -4.08, "k_mesh": [6, 6, 1], "largest_force_eV_per_angstrom": 0.294, "relaxation_settled": true, "thickest_mixed_layer_angstrom": 0.0, "contact_atoms": 25, "contact_atoms_over_3.6_angstrom_from_the_semiconductors": 25, "structure_from_the_learned_potential": {"lattice_angstrom": [[-1.259, 6.541, 0.0], [-5.035, -4.361, 0.0], [1.656, -1.452, 35.661]], "species": ["Sc", "Sc", "Sc", "As", "As", "As", "Sc", "Sc", "F", "F", "F", "F", "F", "F", "F", "C", "C", "C", "C", "C", "C", "C", "C", "C", "C", "C", "C", "C", "C", "C", "C", "C", "C", "C", "C", "C", "C", "C", "C", "C", "C", "C", "C", "C", "C", "C", "C", "C", "C", "C", "C", "C", "C", "C", "C", "C", "C", "C", "C", "C", "C", "C", "C", "C", "C", "C", "C", "C", "C", "C", "C", "C", "C", "C", "C", "C", "C", "C", "C", "C", "C", "C", "C", "C", "C", "C", "C", "C", "C", "C", "C", "C", "C", "C", "C", "C", "C", "C", "C", "C", "C", "C", "C", "C", "C", "C", "C", "C", "C", "C", "C", "C", "C", "C", "C", "C", "C", "C", "C", "C", "C", "C", "C", "C", "C", "C", "C", "C", "C", "C", "C", "C", "C", "C", "C", "C", "C", "C", "C", "C", "C", "F", "F", "F", "F", "F", "F", "F", "Sc", "Sc", "As", "As", "As", "Sc", "Sc", "Sc", "As", "As", "As", "Sc", "Sc", "Sc", "As", "As", "As"], "cartesian_positions_angstrom": [[-4.173, -2.889, -14.649], [-2.928, 0.713, -14.648], [-1.689, 4.374, -14.651], [-4.61, -0.721, -13.033], [-3.35, 2.914, -13.033], [-0.832, 0.01, -13.035], [-5.03, 1.459, -11.729], [-1.252, 2.186, -11.715], [-5.036, 2.913, -9.867], [-1.273, 5.077, -9.87], [-3.769, 0.712, -9.868], [-2.525, 2.908, -9.862], [-5.022, -1.456, -9.862], [-1.262, 0.713, -9.864], [-2.517, -1.46, -9.865], [-2.521, -1.456, -8.477], [-3.778, 0.724, -8.446], [-5.039, 2.904, -8.447], [-1.261, 5.085, -8.448], [-1.262, 0.725, -8.445], [-2.519, 2.907, -8.443], [-5.039, -1.459, -8.443], [-5.039, 1.45, -7.978], [-1.265, -0.733, -7.977], [-5.037, -2.91, -7.97], [-3.778, -0.733, -7.976], [-3.78, 3.634, -7.977], [-1.26, 3.63, -7.972], [-2.518, 1.452, -7.969], [-1.26, -0.73, -6.421], [-5.034, -2.911, -6.415], [-3.778, 3.63, -6.422], [-5.037, 1.451, -6.415], [-2.518, 1.447, -6.413], [-1.262, 3.631, -6.417], [-3.779, -0.728, -6.42], [-1.259, 2.176, -5.907], [-3.774, -2.182, -5.909], [-5.038, -0.006, -5.906], [-2.52, -0.007, -5.906], [-1.263, 6.537, -5.904], [-3.776, 2.179, -5.906], [-2.522, 4.358, -5.907], [-3.778, -2.182, -4.367], [-1.26, 2.178, -4.366], [-5.037, -0.002, -4.364], [-2.518, -0.003, -4.365], [-2.518, 4.36, -4.365], [0.0, -0.0, -4.364], [-3.777, 2.178, -4.365], [-5.036, -1.457, -3.853], [-1.26, 5.087, -3.854], [-3.777, 0.724, -3.855], [-5.035, 2.905, -3.854], [-1.26, 0.724, -3.855], [-2.519, 2.905, -3.854], [-2.518, -1.456, -3.855], [-5.036, -1.454, -2.313], [-1.259, 5.088, -2.313], [-3.777, 0.727, -2.313], [-5.036, 2.907, -2.313], [-1.259, 0.727, -2.313], [-2.518, 2.907, -2.313], [-2.518, -1.454, -2.313], [-3.777, -0.727, -1.799], [-5.036, 1.454, -1.799], [-2.518, 1.454, -1.799], [-3.777, 3.634, -1.799], [-5.036, -2.907, -1.799], [-1.259, 3.634, -1.799], [-1.259, -0.727, -1.799], [-3.777, -0.727, -0.257], [-5.036, 1.454, -0.257], [-2.518, 1.454, -0.257], [-3.777, 3.634, -0.257], [-5.036, -2.907, -0.257], [-1.259, 3.634, -0.257], [-1.259, -0.727, -0.257], [-2.518, 0.0, 0.257], [-3.777, 2.18, 0.257], [-1.259, 2.18, 0.257], [-2.518, 4.361, 0.257], [-3.777, -2.18, 0.257], [-5.036, 0.0, 0.257], [-1.259, 6.541, 0.257], [-2.518, 0.0, 1.799], [-3.777, 2.18, 1.799], [-1.259, 2.18, 1.799], [-2.518, 4.361, 1.799], [-3.777, -2.18, 1.799], [-5.036, 0.0, 1.799], [-1.259, 6.541, 1.799], [-1.259, 0.727, 2.313], [-2.518, 2.907, 2.313], [-5.036, -1.454, 2.313], [-1.259, 5.088, 2.313], [-2.518, -1.454, 2.313], [-3.777, 0.727, 2.313], [-5.036, 2.907, 2.313], [-1.254, 0.726, 3.855], [-2.517, 2.905, 3.854], [-5.034, -1.452, 3.853], [-1.253, 5.087, 3.855], [-2.516, -1.454, 3.855], [-3.773, 0.728, 3.853], [-5.034, 2.905, 3.853], [-2.515, 1.452, 4.366], [-1.256, 3.633, 4.362], [-3.776, -0.725, 4.362], [-5.03, 1.454, 4.364], [-1.254, -0.728, 4.366], [-5.03, -2.905, 4.361], [-3.778, 3.631, 4.368], [-2.513, 1.454, 5.907], [-5.028, 1.45, 5.906], [-3.776, -0.727, 5.904], [-1.254, 3.633, 5.905], [-1.254, -0.725, 5.908], [-5.035, -2.908, 5.904], [-3.773, 3.634, 5.912], [-2.516, -0.001, 6.414], [-3.772, 2.179, 6.417], [-2.511, 4.361, 6.415], [-6.287, 2.178, 6.413], [-1.256, 2.18, 6.418], [-5.032, -0.002, 6.418], [-3.776, -2.18, 6.417], [-2.514, 4.358, 7.97], [-2.514, -0.001, 7.97], [-3.769, 2.176, 7.974], [-1.252, 6.541, 7.968], [-1.253, 2.18, 7.973], [-5.027, -0.004, 7.976], [-3.775, -2.183, 7.973], [-1.256, 5.087, 8.44], [-2.513, -1.454, 8.44], [-5.026, 2.903, 8.445], [-1.253, 0.723, 8.441], [-3.769, 0.727, 8.45], [-2.515, 2.904, 8.448], [-5.031, -1.456, 8.473], [-1.247, 5.088, 9.858], [-2.522, -1.458, 9.859], [-5.049, 2.904, 9.867], [-1.245, 0.725, 9.86], [-5.033, -1.455, 9.86], [-3.756, 0.717, 9.869], [-2.504, 2.921, 9.868], [-1.273, -0.724, 11.718], [-3.791, 2.191, 11.729], [-1.693, 1.458, 13.028], [-2.953, -2.172, 13.032], [-5.47, 0.737, 13.032], [-3.387, -0.005, 14.648], [-4.632, -3.608, 14.648], [-2.093, 3.633, 14.65], [-5.052, -1.445, 16.224], [-1.273, -0.721, 16.226], [-3.789, 2.19, 16.228], [-2.951, -2.172, 17.829], [-5.466, 0.746, 17.829], [-1.696, 1.451, 17.829], [-2.111, 3.642, 19.435], [-3.374, 0.007, 19.429], [-4.632, -3.624, 19.432]]}, "structure_relaxed_in_r2scan": {"lattice_angstrom": [[-1.259, 6.541, 0.0], [-5.035, -4.361, 0.0], [1.683, -1.461, 35.768]], "species": ["Sc", "Sc", "Sc", "As", "As", "As", "Sc", "Sc", "F", "F", "F", "F", "F", "F", "F", "C", "C", "C", "C", "C", "C", "C", "C", "C", "C", "C", "C", "C", "C", "C", "C", "C", "C", "C", "C", "C", "C", "C", "C", "C", "C", "C", "C", "C", "C", "C", "C", "C", "C", "C", "C", "C", "C", "C", "C", "C", "C", "C", "C", "C", "C", "C", "C", "C", "C", "C", "C", "C", "C", "C", "C", "C", "C", "C", "C", "C", "C", "C", "C", "C", "C", "C", "C", "C", "C", "C", "C", "C", "C", "C", "C", "C", "C", "C", "C", "C", "C", "C", "C", "C", "C", "C", "C", "C", "C", "C", "C", "C", "C", "C", "C", "C", "C", "C", "C", "C", "C", "C", "C", "C", "C", "C", "C", "C", "C", "C", "C", "C", "C", "C", "C", "C", "C", "C", "C", "C", "C", "C", "C", "C", "C", "F", "F", "F", "F", "F", "F", "F", "Sc", "Sc", "As", "As", "As", "Sc", "Sc", "Sc", "As", "As", "As", "Sc", "Sc", "Sc", "As", "As", "As"], "cartesian_positions_angstrom": [[-4.203, -2.902, -14.78], [-2.942, 0.734, -14.78], [-1.685, 4.368, -14.775], [-4.584, -0.735, -13.106], [-3.358, 2.952, -13.114], [-0.864, -0.028, -13.108], [-5.025, 1.463, -11.913], [-1.261, 2.176, -11.914], [-5.02, 2.898, -9.864], [-1.256, 5.083, -9.865], [-3.764, 0.729, -9.866], [-2.519, 2.889, -9.861], [-5.026, -1.462, -9.859], [-1.251, 0.711, -9.856], [-2.501, -1.463, -9.844], [-2.512, -1.457, -8.484], [-3.771, 0.722, -8.451], [-5.028, 2.9, -8.452], [-1.252, 5.081, -8.453], [-1.249, 0.722, -8.449], [-2.509, 2.899, -8.448], [-5.031, -1.457, -8.449], [-5.028, 1.448, -7.972], [-1.253, -0.736, -7.974], [-5.028, -2.909, -7.966], [-3.771, -0.732, -7.974], [-3.767, 3.633, -7.977], [-1.252, 3.628, -7.965], [-2.508, 1.449, -7.969], [-1.247, -0.729, -6.421], [-5.026, -2.911, -6.415], [-3.769, 3.627, -6.422], [-5.028, 1.448, -6.417], [-2.513, 1.448, -6.417], [-1.251, 3.63, -6.413], [-3.769, -0.732, -6.421], [-1.253, 2.175, -5.906], [-3.768, -2.185, -5.905], [-5.025, -0.004, -5.899], [-2.509, -0.007, -5.907], [-1.25, 6.538, -5.903], [-3.77, 2.176, -5.904], [-2.513, 4.359, -5.91], [-3.772, -2.183, -4.365], [-1.254, 2.176, -4.366], [-5.032, -0.002, -4.36], [-2.515, -0.003, -4.368], [-2.513, 4.36, -4.368], [0.001, -0.001, -4.361], [-3.772, 2.18, -4.364], [-5.03, -1.457, -3.854], [-1.256, 5.086, -3.852], [-3.772, 0.725, -3.853], [-5.032, 2.906, -3.854], [-1.259, 0.723, -3.852], [-2.512, 2.907, -3.853], [-2.513, -1.456, -3.854], [-5.036, -1.454, -2.313], [-1.259, 5.088, -2.313], [-3.777, 0.727, -2.313], [-5.036, 2.907, -2.313], [-1.259, 0.727, -2.313], [-2.518, 2.907, -2.313], [-2.518, -1.454, -2.313], [-3.777, -0.727, -1.799], [-5.036, 1.454, -1.799], [-2.518, 1.454, -1.799], [-3.777, 3.634, -1.799], [-5.036, -2.907, -1.799], [-1.259, 3.634, -1.799], [-1.259, -0.727, -1.799], [-3.777, -0.727, -0.257], [-5.036, 1.454, -0.257], [-2.518, 1.454, -0.257], [-3.777, 3.634, -0.257], [-5.036, -2.907, -0.257], [-1.259, 3.634, -0.257], [-1.259, -0.727, -0.257], [-2.518, 0.0, 0.257], [-3.777, 2.18, 0.257], [-1.259, 2.18, 0.257], [-2.518, 4.361, 0.257], [-3.777, -2.18, 0.257], [-5.036, 0.0, 0.257], [-1.259, 6.541, 0.257], [-2.518, 0.0, 1.799], [-3.777, 2.18, 1.799], [-1.259, 2.18, 1.799], [-2.518, 4.361, 1.799], [-3.777, -2.18, 1.799], [-5.036, 0.0, 1.799], [-1.259, 6.541, 1.799], [-1.259, 0.727, 2.313], [-2.518, 2.907, 2.313], [-5.036, -1.454, 2.313], [-1.259, 5.088, 2.313], [-2.518, -1.454, 2.313], [-3.777, 0.727, 2.313], [-5.036, 2.907, 2.313], [-1.262, 0.731, 3.851], [-2.52, 2.91, 3.854], [-5.033, -1.453, 3.852], [-1.261, 5.089, 3.854], [-2.52, -1.453, 3.852], [-3.779, 0.724, 3.852], [-5.04, 2.908, 3.853], [-2.522, 1.456, 4.364], [-1.257, 3.633, 4.367], [-3.777, -0.726, 4.366], [-5.035, 1.454, 4.362], [-1.263, -0.722, 4.363], [-5.039, -2.906, 4.364], [-3.782, 3.636, 4.362], [-2.522, 1.459, 5.905], [-5.041, 1.458, 5.902], [-3.789, -0.719, 5.905], [-1.266, 3.636, 5.91], [-1.267, -0.726, 5.903], [-5.041, -2.905, 5.902], [-3.785, 3.638, 5.901], [-2.528, 0.004, 6.413], [-3.783, 2.186, 6.413], [-2.526, 4.363, 6.417], [-6.3, 2.183, 6.411], [-1.264, 2.182, 6.42], [-5.047, 0.007, 6.421], [-3.785, -2.175, 6.414], [-2.528, 4.36, 7.97], [-2.527, 0.005, 7.965], [-3.786, 2.183, 7.97], [-1.262, 6.548, 7.964], [-1.267, 2.185, 7.972], [-5.048, 0.005, 7.974], [-3.786, -2.174, 7.967], [-1.272, 5.097, 8.445], [-2.525, -1.447, 8.444], [-5.04, 2.916, 8.449], [-1.265, 0.727, 8.441], [-3.786, 0.731, 8.451], [-2.529, 2.908, 8.454], [-5.045, -1.448, 8.471], [-1.279, 5.09, 9.854], [-2.528, -1.44, 9.854], [-5.047, 2.92, 9.87], [-1.27, 0.733, 9.849], [-5.067, -1.439, 9.834], [-3.776, 0.72, 9.864], [-2.52, 2.923, 9.868], [-1.272, -0.714, 11.903], [-3.801, 2.179, 11.901], [-1.668, 1.491, 13.095], [-2.986, -2.163, 13.092], [-5.468, 0.69, 13.1], [-3.365, 0.003, 14.762], [-4.626, -3.632, 14.763], [-2.107, 3.636, 14.758], [-5.044, -1.452, 16.279], [-1.268, -0.729, 16.297], [-3.784, 2.186, 16.297], [-2.943, -2.18, 17.873], [-5.458, 0.735, 17.874], [-1.687, 1.447, 17.873], [-2.1, 3.633, 19.469], [-3.36, -0.004, 19.451], [-4.617, -3.631, 19.451]]}}, {"contact_face": "(111)", "contact_strains_percent": [-0.7, -0.7], "area_angstrom2": 38.4, "formula": "C126As12F14Sc13", "electron_barrier_eV": 0.39, "hole_barrier_eV": 4.91, "interface_energy_J_per_m2": -4.08, "k_mesh": [6, 6, 1], "largest_force_eV_per_angstrom": 0.242, "relaxation_settled": true, "thickest_mixed_layer_angstrom": 0.0, "contact_atoms": 25, "contact_atoms_over_3.6_angstrom_from_the_semiconductors": 25, "structure_from_the_learned_potential": {"lattice_angstrom": [[-1.259, 6.541, 0.0], [-5.035, -4.361, 0.0], [-0.446, 0.699, 35.662]], "species": ["Sc", "Sc", "Sc", "As", "As", "As", "Sc", "Sc", "F", "F", "F", "F", "F", "F", "F", "C", "C", "C", "C", "C", "C", "C", "C", "C", "C", "C", "C", "C", "C", "C", "C", "C", "C", "C", "C", "C", "C", "C", "C", "C", "C", "C", "C", "C", "C", "C", "C", "C", "C", "C", "C", "C", "C", "C", "C", "C", "C", "C", "C", "C", "C", "C", "C", "C", "C", "C", "C", "C", "C", "C", "C", "C", "C", "C", "C", "C", "C", "C", "C", "C", "C", "C", "C", "C", "C", "C", "C", "C", "C", "C", "C", "C", "C", "C", "C", "C", "C", "C", "C", "C", "C", "C", "C", "C", "C", "C", "C", "C", "C", "C", "C", "C", "C", "C", "C", "C", "C", "C", "C", "C", "C", "C", "C", "C", "C", "C", "C", "C", "C", "C", "C", "C", "C", "C", "C", "C", "C", "C", "C", "C", "C", "F", "F", "F", "F", "F", "F", "F", "Sc", "Sc", "As", "As", "As", "Sc", "Sc", "Sc", "As", "As", "As", "Sc", "Sc", "Sc", "As", "As", "As"], "cartesian_positions_angstrom": [[-3.332, 1.46, -14.646], [-2.094, 5.121, -14.646], [-4.625, -2.178, -14.648], [-1.674, 2.922, -13.031], [-5.449, 2.192, -13.03], [-2.93, -0.716, -13.028], [-5.031, 0.012, -11.722], [-3.771, 3.644, -11.715], [-1.271, 5.085, -9.864], [-3.774, 0.743, -9.863], [-5.041, -1.46, -9.863], [-1.266, 0.726, -9.852], [-2.52, -1.453, -9.852], [-5.047, 2.911, -9.855], [-2.511, 2.894, -9.852], [-1.268, 0.729, -8.467], [-1.27, 5.091, -8.441], [-3.786, 0.731, -8.44], [-5.043, -1.452, -8.438], [-2.525, -1.455, -8.434], [-5.045, 2.914, -8.434], [-2.53, 2.909, -8.43], [-5.048, 1.457, -7.97], [-1.27, -0.72, -7.967], [-2.524, 1.453, -7.965], [-5.048, -2.908, -7.963], [-3.786, -0.721, -7.972], [-3.788, 3.638, -7.96], [-1.265, 3.635, -7.968], [-5.043, 1.452, -6.414], [-1.262, -0.726, -6.414], [-3.782, 3.632, -6.409], [-5.044, -2.904, -6.41], [-2.522, 1.452, -6.411], [-3.781, -0.725, -6.413], [-1.262, 3.634, -6.41], [-3.781, -2.181, -5.899], [-2.52, 4.359, -5.902], [-3.783, 2.179, -5.902], [-1.265, 2.182, -5.899], [-5.041, 0.001, -5.898], [-6.299, 2.183, -5.903], [-2.52, -0.001, -5.9], [-1.261, 2.18, -4.362], [-3.781, -2.18, -4.361], [-5.036, 0.001, -4.358], [-3.781, 2.18, -4.365], [-2.52, 0.001, -4.361], [-0.003, 0.002, -4.366], [-2.522, 4.364, -4.366], [-5.04, -1.454, -3.851], [-1.262, 5.089, -3.855], [-3.777, 0.729, -3.852], [-5.04, 2.907, -3.853], [-1.261, 0.727, -3.854], [-2.521, 2.909, -3.856], [-2.521, -1.453, -3.851], [-5.036, -1.454, -2.313], [-1.259, 5.088, -2.313], [-3.777, 0.727, -2.313], [-5.036, 2.907, -2.313], [-1.259, 0.727, -2.313], [-2.518, 2.907, -2.313], [-2.518, -1.454, -2.313], [-3.777, -0.727, -1.799], [-5.036, 1.454, -1.799], [-2.518, 1.454, -1.799], [-3.777, 3.634, -1.799], [-5.036, -2.907, -1.799], [-1.259, 3.634, -1.799], [-1.259, -0.727, -1.799], [-3.777, -0.727, -0.257], [-5.036, 1.454, -0.257], [-2.518, 1.454, -0.257], [-3.777, 3.634, -0.257], [-5.036, -2.907, -0.257], [-1.259, 3.634, -0.257], [-1.259, -0.727, -0.257], [-2.518, 0.0, 0.257], [-3.777, 2.18, 0.257], [-1.259, 2.18, 0.257], [-2.518, 4.361, 0.257], [-3.777, -2.18, 0.257], [-5.036, 0.0, 0.257], [-1.259, 6.541, 0.257], [-2.518, 0.0, 1.799], [-3.777, 2.18, 1.799], [-1.259, 2.18, 1.799], [-2.518, 4.361, 1.799], [-3.777, -2.18, 1.799], [-5.036, 0.0, 1.799], [-1.259, 6.541, 1.799], [-1.259, 0.727, 2.313], [-2.518, 2.907, 2.313], [-5.036, -1.454, 2.313], [-1.259, 5.088, 2.313], [-2.518, -1.454, 2.313], [-3.777, 0.727, 2.313], [-5.036, 2.907, 2.313], [-1.258, 0.725, 3.85], [-2.518, 2.906, 3.851], [-5.036, -1.455, 3.854], [-1.257, 5.089, 3.855], [-2.519, -1.455, 3.855], [-3.779, 0.724, 3.855], [-5.034, 2.907, 3.853], [-3.775, 3.634, 4.367], [-1.259, -0.726, 4.363], [-2.516, 1.451, 4.36], [-5.035, 1.455, 4.365], [-3.778, -0.731, 4.365], [-1.258, 3.633, 4.364], [-5.038, -2.91, 4.366], [-3.775, 3.634, 5.902], [-5.036, 1.454, 5.899], [-2.518, 1.453, 5.897], [-1.258, -0.732, 5.905], [-3.776, -0.731, 5.906], [-5.034, -2.909, 5.906], [-1.264, 3.631, 5.906], [-3.776, 2.178, 6.41], [-2.517, -0.001, 6.413], [-5.033, -4.364, 6.418], [-1.26, 2.175, 6.418], [-3.773, -2.186, 6.415], [-5.036, 0.003, 6.412], [-2.521, 4.358, 6.416], [-3.774, 2.178, 7.957], [-2.514, -0.001, 7.971], [-2.516, 4.356, 7.97], [-1.257, 2.175, 7.975], [-3.778, -2.183, 7.967], [-5.033, -0.006, 7.97], [0.001, -0.002, 7.975], [-5.027, 2.902, 8.437], [-2.52, 2.901, 8.438], [-2.517, -1.46, 8.44], [-1.257, 0.722, 8.45], [-1.258, 5.085, 8.444], [-3.776, 0.731, 8.432], [-5.032, -1.458, 8.47], [-5.03, 2.915, 9.854], [-2.52, 2.909, 9.856], [-5.032, -1.458, 9.856], [-3.783, 0.721, 9.854], [-1.259, 0.716, 9.871], [-2.524, -1.464, 9.871], [-1.243, 5.081, 9.87], [-3.795, 2.18, 11.724], [-1.273, -0.732, 11.732], [-3.372, -0.001, 13.035], [-2.116, 3.629, 13.037], [-4.632, -3.64, 13.038], [-2.973, -2.178, 14.651], [-5.468, 0.702, 14.652], [-1.68, 1.46, 14.655], [-5.055, -1.463, 16.23], [-3.792, 2.173, 16.232], [-1.277, -0.733, 16.234], [-3.375, -0.009, 17.833], [-2.123, 3.633, 17.833], [-4.626, -3.652, 17.833], [-1.696, 1.443, 19.44], [-5.474, 0.713, 19.435], [-2.959, -2.191, 19.437]]}, "structure_relaxed_in_r2scan": {"lattice_angstrom": [[-1.259, 6.541, 0.0], [-5.035, -4.361, 0.0], [-0.463, 0.729, 35.849]], "species": ["Sc", "Sc", "Sc", "As", "As", "As", "Sc", "Sc", "F", "F", "F", "F", "F", "F", "F", "C", "C", "C", "C", "C", "C", "C", "C", "C", "C", "C", "C", "C", "C", "C", "C", "C", "C", "C", "C", "C", "C", "C", "C", "C", "C", "C", "C", "C", "C", "C", "C", "C", "C", "C", "C", "C", "C", "C", "C", "C", "C", "C", "C", "C", "C", "C", "C", "C", "C", "C", "C", "C", "C", "C", "C", "C", "C", "C", "C", "C", "C", "C", "C", "C", "C", "C", "C", "C", "C", "C", "C", "C", "C", "C", "C", "C", "C", "C", "C", "C", "C", "C", "C", "C", "C", "C", "C", "C", "C", "C", "C", "C", "C", "C", "C", "C", "C", "C", "C", "C", "C", "C", "C", "C", "C", "C", "C", "C", "C", "C", "C", "C", "C", "C", "C", "C", "C", "C", "C", "C", "C", "C", "C", "C", "C", "F", "F", "F", "F", "F", "F", "F", "Sc", "Sc", "As", "As", "As", "Sc", "Sc", "Sc", "As", "As", "As", "Sc", "Sc", "Sc", "As", "As", "As"], "cartesian_positions_angstrom": [[-3.344, 1.447, -14.803], [-2.086, 5.082, -14.81], [-4.599, -2.183, -14.812], [-1.67, 2.862, -13.146], [-5.478, 2.192, -13.13], [-2.904, -0.697, -13.134], [-5.041, -0.01, -11.941], [-3.764, 3.64, -11.942], [-1.256, 5.071, -9.88], [-3.749, 0.715, -9.869], [-5.012, -1.468, -9.861], [-1.257, 0.712, -9.849], [-2.504, -1.456, -9.863], [-5.026, 2.9, -9.862], [-2.502, 2.897, -9.867], [-1.254, 0.72, -8.483], [-1.254, 5.08, -8.452], [-3.772, 0.718, -8.462], [-5.03, -1.462, -8.456], [-2.507, -1.461, -8.461], [-5.032, 2.906, -8.457], [-2.516, 2.902, -8.457], [-5.032, 1.449, -7.98], [-1.25, -0.732, -7.976], [-2.516, 1.449, -7.982], [-5.033, -2.914, -7.971], [-3.769, -0.734, -7.977], [-3.771, 3.629, -7.973], [-1.257, 3.628, -7.975], [-5.03, 1.449, -6.423], [-1.254, -0.73, -6.421], [-3.773, 3.629, -6.422], [-5.03, -2.912, -6.417], [-2.512, 1.448, -6.428], [-3.77, -0.733, -6.421], [-1.254, 3.63, -6.417], [-3.772, -2.185, -5.91], [-2.515, 4.357, -5.912], [-3.769, 2.176, -5.915], [-1.256, 2.175, -5.911], [-5.029, -0.003, -5.915], [-6.289, 2.174, -5.913], [-2.514, -0.002, -5.912], [-1.255, 2.178, -4.369], [-3.777, -2.182, -4.368], [-5.033, -0.001, -4.373], [-3.775, 2.178, -4.373], [-2.516, -0.0, -4.369], [0.002, -0.002, -4.369], [-2.516, 4.359, -4.369], [-5.033, -1.453, -3.854], [-1.258, 5.086, -3.855], [-3.776, 0.726, -3.856], [-5.033, 2.906, -3.855], [-1.255, 0.725, -3.854], [-2.517, 2.905, -3.856], [-2.517, -1.454, -3.855], [-5.036, -1.454, -2.313], [-1.259, 5.088, -2.313], [-3.777, 0.727, -2.313], [-5.036, 2.907, -2.313], [-1.259, 0.727, -2.313], [-2.518, 2.907, -2.313], [-2.518, -1.454, -2.313], [-3.777, -0.727, -1.799], [-5.036, 1.454, -1.799], [-2.518, 1.454, -1.799], [-3.777, 3.634, -1.799], [-5.036, -2.907, -1.799], [-1.259, 3.634, -1.799], [-1.259, -0.727, -1.799], [-3.777, -0.727, -0.257], [-5.036, 1.454, -0.257], [-2.518, 1.454, -0.257], [-3.777, 3.634, -0.257], [-5.036, -2.907, -0.257], [-1.259, 3.634, -0.257], [-1.259, -0.727, -0.257], [-2.518, 0.0, 0.257], [-3.777, 2.18, 0.257], [-1.259, 2.18, 0.257], [-2.518, 4.361, 0.257], [-3.777, -2.18, 0.257], [-5.036, 0.0, 0.257], [-1.259, 6.541, 0.257], [-2.518, 0.0, 1.799], [-3.777, 2.18, 1.799], [-1.259, 2.18, 1.799], [-2.518, 4.361, 1.799], [-3.777, -2.18, 1.799], [-5.036, 0.0, 1.799], [-1.259, 6.541, 1.799], [-1.259, 0.727, 2.313], [-2.518, 2.907, 2.313], [-5.036, -1.454, 2.313], [-1.259, 5.088, 2.313], [-2.518, -1.454, 2.313], [-3.777, 0.727, 2.313], [-5.036, 2.907, 2.313], [-1.264, 0.728, 3.854], [-2.522, 2.908, 3.854], [-5.041, -1.453, 3.855], [-1.261, 5.091, 3.856], [-2.52, -1.454, 3.855], [-3.781, 0.728, 3.856], [-5.038, 2.908, 3.855], [-3.78, 3.636, 4.372], [-1.263, -0.724, 4.371], [-2.521, 1.456, 4.37], [-5.038, 1.456, 4.371], [-3.78, -0.726, 4.368], [-1.264, 3.636, 4.368], [-5.04, -2.906, 4.371], [-3.782, 3.638, 5.913], [-5.041, 1.459, 5.913], [-2.522, 1.46, 5.912], [-1.263, -0.722, 5.913], [-3.782, -0.723, 5.912], [-5.04, -2.902, 5.913], [-1.264, 3.64, 5.912], [-3.781, 2.185, 6.421], [-2.524, 0.006, 6.419], [-5.04, -4.354, 6.424], [-1.265, 2.186, 6.419], [-3.781, -2.176, 6.422], [-5.042, 0.006, 6.422], [-2.522, 4.367, 6.422], [-3.785, 2.191, 7.971], [-2.527, 0.011, 7.975], [-2.524, 4.372, 7.978], [-1.269, 2.19, 7.974], [-3.782, -2.17, 7.976], [-5.046, 0.012, 7.977], [-0.005, 0.01, 7.981], [-5.039, 2.92, 8.455], [-2.527, 2.916, 8.456], [-2.526, -1.441, 8.459], [-1.268, 0.738, 8.458], [-1.267, 5.098, 8.454], [-3.787, 0.74, 8.457], [-5.044, -1.443, 8.475], [-5.051, 2.919, 9.866], [-2.525, 2.915, 9.86], [-5.054, -1.436, 9.84], [-3.786, 0.734, 9.859], [-1.286, 0.746, 9.863], [-2.53, -1.451, 9.868], [-1.265, 5.096, 9.881], [-3.795, 2.166, 11.936], [-1.259, -0.727, 11.936], [-3.397, -0.04, 13.128], [-2.08, 3.613, 13.125], [-4.63, -3.598, 13.14], [-2.956, -2.183, 14.796], [-5.473, 0.722, 14.803], [-1.701, 1.446, 14.805], [-5.06, -1.46, 16.32], [-3.795, 2.176, 16.344], [-1.278, -0.732, 16.34], [-3.381, -0.004, 17.921], [-2.122, 3.633, 17.918], [-4.641, -3.641, 17.924], [-1.702, 1.452, 19.523], [-5.484, 0.724, 19.502], [-2.968, -2.185, 19.498]]}}, {"contact_face": "(111)", "contact_strains_percent": [-2.5, -2.5], "area_angstrom2": 49.4, "formula": "C162As16F18Sc18", "electron_barrier_eV": 1.05, "hole_barrier_eV": 4.25, "interface_energy_J_per_m2": -5.6, "k_mesh": [4, 4, 1], "largest_force_eV_per_angstrom": 0.166, "relaxation_settled": true, "thickest_mixed_layer_angstrom": 0.0, "contact_atoms": 34, "contact_atoms_over_3.6_angstrom_from_the_semiconductors": 34, "structure_from_the_learned_potential": {"lattice_angstrom": [[7.553, 0.0, 0.0], [-3.777, 6.541, 0.0], [1.881, 1.088, 35.881]], "species": ["Sc", "Sc", "Sc", "Sc", "As", "As", "As", "As", "Sc", "Sc", "Sc", "F", "F", "F", "F", "F", "F", "F", "F", "F", "C", "C", "C", "C", "C", "C", "C", "C", "C", "C", "C", "C", "C", "C", "C", "C", "C", "C", "C", "C", "C", "C", "C", "C", "C", "C", "C", "C", "C", "C", "C", "C", "C", "C", "C", "C", "C", "C", "C", "C", "C", "C", "C", "C", "C", "C", "C", "C", "C", "C", "C", "C", "C", "C", "C", "C", "C", "C", "C", "C", "C", "C", "C", "C", "C", "C", "C", "C", "C", "C", "C", "C", "C", "C", "C", "C", "C", "C", "C", "C", "C", "C", "C", "C", "C", "C", "C", "C", "C", "C", "C", "C", "C", "C", "C", "C", "C", "C", "C", "C", "C", "C", "C", "C", "C", "C", "C", "C", "C", "C", "C", "C", "C", "C", "C", "C", "C", "C", "C", "C", "C", "C", "C", "C", "C", "C", "C", "C", "C", "C", "C", "C", "C", "C", "C", "C", "C", "C", "C", "C", "C", "C", "C", "C", "C", "C", "C", "C", "C", "C", "C", "C", "C", "C", "C", "C", "C", "C", "C", "C", "C", "C", "F", "F", "F", "F", "F", "F", "F", "F", "F", "Sc", "Sc", "Sc", "As", "As", "As", "As", "Sc", "Sc", "Sc", "Sc", "As", "As", "As", "As", "Sc", "Sc", "Sc", "Sc", "As", "As", "As", "As"], "cartesian_positions_angstrom": [[3.779, 2.889, -14.759], [-1.876, 6.182, -14.758], [1.878, 6.184, -14.758], [0.001, 2.905, -14.724], [5.61, 1.784, -13.092], [0.001, 5.154, -13.087], [1.945, 1.783, -13.089], [3.776, 5.084, -13.036], [1.812, 3.951, -11.761], [0.0, 0.81, -11.764], [-1.811, 3.95, -11.762], [-0.003, 2.909, -9.893], [1.256, 5.107, -9.866], [2.53, 2.897, -9.864], [1.267, 0.718, -9.864], [5.027, 2.895, -9.864], [-1.26, 5.096, -9.864], [3.772, 0.727, -9.859], [6.281, 0.72, -9.865], [3.766, 5.084, -9.862], [3.77, 0.724, -8.471], [1.254, 0.724, -8.44], [1.251, 5.088, -8.439], [-0.008, 2.906, -8.448], [6.288, 0.725, -8.442], [3.769, 5.087, -8.44], [-1.265, 5.087, -8.441], [2.513, 2.906, -8.439], [5.03, 2.905, -8.441], [1.253, 3.632, -7.98], [2.515, 1.449, -7.974], [5.026, 1.449, -7.973], [-0.005, 1.451, -7.98], [-1.265, 3.633, -7.981], [-0.008, 5.816, -7.972], [3.772, 3.632, -7.967], [2.51, 5.816, -7.967], [-2.524, 5.812, -7.969], [5.029, 1.453, -6.419], [1.254, 3.63, -6.418], [2.515, 1.453, -6.419], [-1.261, 3.633, -6.42], [-0.005, 5.816, -6.42], [-0.002, 1.454, -6.417], [3.774, 3.634, -6.415], [2.515, 5.815, -6.416], [-2.524, 5.814, -6.418], [-0.002, 4.362, -5.907], [5.032, -0.002, -5.908], [2.514, 4.36, -5.909], [5.034, 4.36, -5.902], [6.288, 2.178, -5.907], [3.772, 2.18, -5.904], [3.772, 6.542, -5.904], [1.257, 2.178, -5.906], [2.512, -0.0, -5.908], [-0.002, 4.36, -4.364], [1.257, 2.183, -4.363], [-0.004, -0.002, -4.361], [6.289, 2.182, -4.364], [-1.26, 6.538, -4.366], [2.513, 4.362, -4.368], [3.772, 2.181, -4.361], [-2.521, 4.361, -4.36], [5.034, -0.001, -4.368], [5.031, 2.907, -3.85], [3.771, 5.084, -3.849], [6.29, 0.73, -3.851], [-0.006, 2.906, -3.855], [-1.259, 5.086, -3.85], [1.26, 0.727, -3.854], [2.513, 2.911, -3.85], [1.255, 5.088, -3.852], [3.775, 0.724, -3.851], [5.036, 2.907, -2.313], [3.777, 5.088, -2.313], [6.294, 0.727, -2.313], [0.0, 2.907, -2.313], [-1.259, 5.088, -2.313], [1.259, 0.727, -2.313], [2.518, 2.907, -2.313], [1.259, 5.088, -2.313], [3.777, 0.727, -2.313], [-1.259, 3.634, -1.799], [-2.518, 5.814, -1.799], [0.0, 1.454, -1.799], [1.259, 3.634, -1.799], [0.0, 5.814, -1.799], [2.518, 1.454, -1.799], [3.777, 3.634, -1.799], [2.518, 5.814, -1.799], [5.036, 1.454, -1.799], [-1.259, 3.634, -0.257], [-2.518, 5.814, -0.257], [0.0, 1.454, -0.257], [1.259, 3.634, -0.257], [0.0, 5.814, -0.257], [2.518, 1.454, -0.257], [3.777, 3.634, -0.257], [2.518, 5.814, -0.257], [5.036, 1.454, -0.257], [0.0, 4.361, 0.257], [-1.259, 6.541, 0.257], [1.259, 2.18, 0.257], [2.518, 4.361, 0.257], [1.259, 6.541, 0.257], [3.777, 2.18, 0.257], [5.036, 4.361, 0.257], [0.0, 0.0, 0.257], [-1.259, 2.18, 0.257], [0.0, 4.361, 1.799], [-1.259, 6.541, 1.799], [1.259, 2.18, 1.799], [2.518, 4.361, 1.799], [1.259, 6.541, 1.799], [3.777, 2.18, 1.799], [5.036, 4.361, 1.799], [0.0, 0.0, 1.799], [-1.259, 2.18, 1.799], [1.259, 5.088, 2.313], [3.777, 0.727, 2.313], [2.518, 2.907, 2.313], [3.777, 5.088, 2.313], [6.294, 0.727, 2.313], [5.036, 2.907, 2.313], [-1.259, 5.088, 2.313], [1.259, 0.727, 2.313], [0.0, 2.907, 2.313], [1.257, 5.087, 3.85], [3.774, 0.729, 3.849], [2.517, 2.906, 3.85], [3.774, 5.087, 3.852], [6.294, 0.727, 3.852], [5.032, 2.907, 3.85], [-1.261, 5.083, 3.852], [1.258, 0.728, 3.853], [-0.002, 2.907, 3.852], [-2.521, 5.814, 4.354], [-0.003, 5.816, 4.361], [3.774, 3.634, 4.359], [2.516, 5.814, 4.36], [1.259, 3.633, 4.362], [-0.001, 1.454, 4.362], [-1.262, 3.631, 4.361], [5.034, 1.454, 4.357], [2.516, 1.455, 4.364], [-0.005, 5.816, 5.906], [1.256, 3.631, 5.904], [-2.52, 5.816, 5.9], [2.512, 5.817, 5.904], [3.774, 3.633, 5.902], [-1.259, 3.63, 5.904], [2.514, 1.454, 5.906], [-0.002, 1.455, 5.903], [5.034, 1.454, 5.902], [-3.78, 6.541, 6.409], [6.293, 2.178, 6.417], [-1.264, 6.541, 6.42], [1.255, 6.542, 6.417], [3.774, 2.177, 6.413], [-0.001, 4.36, 6.414], [2.516, 4.362, 6.412], [-2.519, 4.361, 6.412], [1.255, 2.179, 6.415], [6.292, 2.18, 7.972], [2.515, 0.003, 7.972], [-0.005, 4.363, 7.967], [3.775, 2.177, 7.966], [5.031, 0.003, 7.97], [1.258, 2.18, 7.967], [-3.777, 6.54, 7.97], [2.517, 4.36, 7.972], [-2.522, 4.362, 7.973], [6.294, 0.725, 8.435], [5.03, 2.907, 8.433], [-1.264, 5.089, 8.436], [1.255, 0.729, 8.436], [-0.0, 2.908, 8.431], [2.516, 2.906, 8.434], [1.257, 5.088, 8.432], [3.774, 5.09, 8.44], [3.774, 0.728, 8.464], [0.002, 2.902, 9.846], [6.279, 0.738, 9.859], [5.037, 2.884, 9.858], [-1.26, 5.099, 9.859], [1.266, 0.746, 9.858], [1.248, 5.094, 9.856], [3.777, 0.728, 9.85], [2.524, 2.892, 9.861], [3.781, 5.089, 9.883], [1.957, 4.039, 11.759], [-1.974, 4.034, 11.758], [-0.01, 0.628, 11.758], [-0.006, 2.9, 13.025], [-1.835, 6.206, 13.078], [3.767, 2.836, 13.082], [1.822, 6.205, 13.084], [3.773, 5.083, 14.716], [5.646, 1.805, 14.75], [-0.008, 5.093, 14.751], [1.893, 1.802, 14.751], [3.772, 0.721, 16.319], [1.882, 3.992, 16.313], [-0.007, 0.723, 16.314], [-1.894, 3.991, 16.314], [-0.002, 2.904, 17.932], [-1.898, 6.171, 17.941], [3.767, 2.908, 17.936], [1.886, 6.166, 17.936], [1.882, 1.812, 19.559], [-0.006, 5.084, 19.56], [5.657, 1.811, 19.553], [3.771, 5.084, 19.56]]}, "structure_relaxed_in_r2scan": {"lattice_angstrom": [[7.553, 0.0, 0.0], [-3.777, 6.541, 0.0], [1.848, 1.108, 36.399]], "species": ["Sc", "Sc", "Sc", "Sc", "As", "As", "As", "As", "Sc", "Sc", "Sc", "F", "F", "F", "F", "F", "F", "F", "F", "F", "C", "C", "C", "C", "C", "C", "C", "C", "C", "C", "C", "C", "C", "C", "C", "C", "C", "C", "C", "C", "C", "C", "C", "C", "C", "C", "C", "C", "C", "C", "C", "C", "C", "C", "C", "C", "C", "C", "C", "C", "C", "C", "C", "C", "C", "C", "C", "C", "C", "C", "C", "C", "C", "C", "C", "C", "C", "C", "C", "C", "C", "C", "C", "C", "C", "C", "C", "C", "C", "C", "C", "C", "C", "C", "C", "C", "C", "C", "C", "C", "C", "C", "C", "C", "C", "C", "C", "C", "C", "C", "C", "C", "C", "C", "C", "C", "C", "C", "C", "C", "C", "C", "C", "C", "C", "C", "C", "C", "C", "C", "C", "C", "C", "C", "C", "C", "C", "C", "C", "C", "C", "C", "C", "C", "C", "C", "C", "C", "C", "C", "C", "C", "C", "C", "C", "C", "C", "C", "C", "C", "C", "C", "C", "C", "C", "C", "C", "C", "C", "C", "C", "C", "C", "C", "C", "C", "C", "C", "C", "C", "C", "C", "F", "F", "F", "F", "F", "F", "F", "F", "F", "Sc", "Sc", "Sc", "As", "As", "As", "As", "Sc", "Sc", "Sc", "Sc", "As", "As", "As", "As", "Sc", "Sc", "Sc", "Sc", "As", "As", "As", "As"], "cartesian_positions_angstrom": [[3.795, 2.912, -15.028], [-1.883, 6.16, -15.026], [1.923, 6.157, -15.029], [0.019, 2.898, -15.06], [5.591, 1.759, -13.397], [0.013, 5.181, -13.395], [1.982, 1.764, -13.401], [3.787, 5.081, -13.191], [1.708, 3.876, -12.024], [0.015, 0.943, -12.026], [-1.677, 3.874, -12.026], [0.007, 2.898, -11.203], [1.251, 5.077, -9.869], [2.504, 2.909, -9.868], [1.252, 0.735, -9.868], [5.052, 2.906, -9.866], [-1.249, 5.079, -9.868], [3.778, 0.718, -9.852], [6.3, 0.74, -9.868], [3.779, 5.087, -9.853], [3.778, 0.726, -8.48], [1.248, 0.736, -8.464], [1.257, 5.07, -8.466], [0.0, 2.906, -8.464], [6.308, 0.737, -8.465], [3.777, 5.086, -8.461], [-1.255, 5.07, -8.465], [2.503, 2.912, -8.463], [5.054, 2.912, -8.463], [1.225, 3.614, -7.981], [2.514, 1.456, -7.984], [5.041, 1.455, -7.984], [0.001, 1.491, -7.982], [-1.224, 3.615, -7.979], [0.001, 5.808, -7.986], [3.778, 3.631, -7.986], [2.517, 5.815, -7.986], [-2.516, 5.814, -7.985], [5.039, 1.455, -6.427], [1.268, 3.639, -6.419], [2.518, 1.454, -6.427], [-1.267, 3.639, -6.418], [0.001, 5.812, -6.428], [0.001, 1.442, -6.42], [3.777, 3.635, -6.426], [2.519, 5.814, -6.426], [-2.517, 5.815, -6.426], [0.001, 4.36, -5.912], [5.037, -0.0, -5.918], [2.52, 4.362, -5.907], [5.033, 4.363, -5.908], [6.297, 2.181, -5.912], [3.778, 2.182, -5.918], [3.777, 6.538, -5.907], [1.258, 2.181, -5.914], [2.519, -0.0, -5.917], [0.0, 4.362, -4.369], [1.261, 2.18, -4.371], [0.0, -0.004, -4.366], [6.293, 2.18, -4.369], [-1.257, 6.542, -4.371], [2.521, 4.364, -4.367], [3.777, 2.181, -4.373], [-2.521, 4.363, -4.368], [5.035, 0.001, -4.372], [5.034, 2.908, -3.855], [3.777, 5.087, -3.848], [6.294, 0.726, -3.855], [0.001, 2.907, -3.856], [-1.26, 5.089, -3.856], [1.26, 0.726, -3.855], [2.519, 2.908, -3.855], [1.259, 5.09, -3.855], [3.778, 0.729, -3.857], [5.036, 2.907, -2.313], [3.777, 5.088, -2.313], [6.294, 0.727, -2.313], [0.0, 2.907, -2.313], [-1.259, 5.088, -2.313], [1.259, 0.727, -2.313], [2.518, 2.907, -2.313], [1.259, 5.088, -2.313], [3.777, 0.727, -2.313], [-1.259, 3.634, -1.799], [-2.518, 5.814, -1.799], [0.0, 1.454, -1.799], [1.259, 3.634, -1.799], [0.0, 5.814, -1.799], [2.518, 1.454, -1.799], [3.777, 3.634, -1.799], [2.518, 5.814, -1.799], [5.036, 1.454, -1.799], [-1.259, 3.634, -0.257], [-2.518, 5.814, -0.257], [0.0, 1.454, -0.257], [1.259, 3.634, -0.257], [0.0, 5.814, -0.257], [2.518, 1.454, -0.257], [3.777, 3.634, -0.257], [2.518, 5.814, -0.257], [5.036, 1.454, -0.257], [0.0, 4.361, 0.257], [-1.259, 6.541, 0.257], [1.259, 2.18, 0.257], [2.518, 4.361, 0.257], [1.259, 6.541, 0.257], [3.777, 2.18, 0.257], [5.036, 4.361, 0.257], [0.0, 0.0, 0.257], [-1.259, 2.18, 0.257], [0.0, 4.361, 1.799], [-1.259, 6.541, 1.799], [1.259, 2.18, 1.799], [2.518, 4.361, 1.799], [1.259, 6.541, 1.799], [3.777, 2.18, 1.799], [5.036, 4.361, 1.799], [0.0, 0.0, 1.799], [-1.259, 2.18, 1.799], [1.259, 5.088, 2.313], [3.777, 0.727, 2.313], [2.518, 2.907, 2.313], [3.777, 5.088, 2.313], [6.294, 0.727, 2.313], [5.036, 2.907, 2.313], [-1.259, 5.088, 2.313], [1.259, 0.727, 2.313], [0.0, 2.907, 2.313], [1.258, 5.089, 3.855], [3.773, 0.728, 3.857], [2.518, 2.909, 3.855], [3.775, 5.089, 3.855], [6.292, 0.729, 3.855], [5.034, 2.906, 3.855], [-1.26, 5.09, 3.855], [1.258, 0.727, 3.855], [0.001, 2.908, 3.848], [-2.519, 5.815, 4.371], [-0.0, 5.815, 4.37], [3.777, 3.635, 4.37], [2.516, 5.817, 4.371], [1.256, 3.633, 4.366], [-0.001, 1.458, 4.365], [-1.256, 3.633, 4.362], [5.032, 1.453, 4.372], [2.515, 1.456, 4.372], [-0.004, 5.816, 5.915], [1.258, 3.633, 5.906], [-2.52, 5.816, 5.914], [2.518, 5.816, 5.913], [3.775, 3.636, 5.913], [-1.261, 3.634, 5.903], [2.514, 1.453, 5.917], [-0.0, 1.455, 5.905], [5.032, 1.452, 5.918], [-3.778, 6.552, 6.423], [6.292, 2.181, 6.419], [-1.262, 6.541, 6.432], [1.257, 6.538, 6.428], [3.773, 2.183, 6.428], [-0.002, 4.361, 6.421], [2.508, 4.358, 6.421], [-2.511, 4.357, 6.421], [1.256, 2.181, 6.427], [6.29, 2.18, 7.979], [2.509, -0.005, 7.988], [-0.001, 4.362, 7.981], [3.777, 2.183, 7.985], [5.04, -0.001, 7.986], [1.26, 2.18, 7.987], [-3.778, 6.502, 7.985], [2.55, 4.38, 7.983], [-2.554, 4.38, 7.984], [6.306, 0.718, 8.465], [5.031, 2.923, 8.465], [-1.276, 5.079, 8.465], [1.244, 0.717, 8.468], [-0.003, 2.907, 8.458], [2.522, 2.923, 8.464], [1.272, 5.083, 8.462], [3.774, 5.088, 8.466], [3.773, 0.724, 8.481], [0.0, 2.907, 9.85], [6.302, 0.717, 9.869], [5.02, 2.922, 9.868], [-1.279, 5.094, 9.868], [1.254, 0.712, 9.871], [1.273, 5.089, 9.867], [3.771, 0.716, 9.852], [2.522, 2.919, 9.867], [3.765, 5.09, 11.193], [2.065, 4.115, 12.011], [-2.103, 4.118, 12.014], [-0.018, 0.507, 12.014], [-0.014, 2.911, 13.181], [-1.818, 6.233, 13.386], [3.76, 2.811, 13.384], [1.791, 6.227, 13.39], [3.754, 5.094, 15.048], [5.656, 1.831, 15.014], [-0.022, 5.08, 15.016], [1.849, 1.835, 15.017], [3.756, 0.733, 16.574], [1.865, 4.002, 16.595], [-0.02, 0.736, 16.59], [-1.905, 4.0, 16.589], [-0.028, 2.912, 18.193], [-1.905, 6.188, 18.194], [3.76, 2.905, 18.191], [1.86, 6.194, 18.195], [1.864, 1.822, 19.797], [-0.028, 5.099, 19.798], [5.641, 1.824, 19.813], [3.756, 5.097, 19.792]]}}], "notes_on_the_results": {"notes": ["in cell 3 some or most of the terminating atoms have left the carbon, so the face is no longer as it's named", "the search could add or remove atoms at the chemical potentials given, as if from a reservoir, and the interface energy includes what that gained; had the two crystals been their only source, with pure elements left over, the same cells would give −4.19 J/m², or less if those elements reacted in turn"]}, "run_times": ["structure search with the learned potential PET-MAD, 3 runs (165 to 214 atoms): 1,251 to 1,966 s each on 16 vCPUs (AMD EPYC).", "r²SCAN relaxation in our DFT code, 3 runs (165 to 214 atoms): 174 to 527 s each on 16 vCPUs (AMD EPYC, Intel Xeon).", "r²SCAN single point in our DFT code, 3 runs (165 to 214 atoms): 307 to 1,154 s each on 16 vCPUs (AMD EPYC, Intel Xeon)."]}